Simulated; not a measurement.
{"formula": "Ca2Ag6P5", "space_group": "I4/mmm", "property": "relaxed structure and formation energy", "method": {"name": "r²SCAN", "program": "dft", "known_error": "On compounds other than oxides and halides in our tests, it missed measured formation enthalpies by 0.06 eV per atom and volumes by 1.6% on average. Its competing phases and elements may have used any of our builds. Put on one zero, their energies agreed within 0.13 meV per atom in nine of ten, but about one magnetic run in fifty ended in another state."}, "notes": ["A learned potential took the relaxation's first steps, and DFT finished it. No distortion of lower symmetry was looked for, except any that an order of spins or orbitals brings, so the crystal may be unstable against one.", "The hull is built from a list of measured and predicted phases of these elements, in the same method. Most of those were relaxed by a learned potential and then loosely by DFT, which in a few left the potential's cell as it was.", "In our tests the cohesive energies of 22 transition metals missed by 0.4 eV per atom on average, and a compound carries its elements' errors in proportion.", "The states at the Fermi level are averaged over about 0.1 eV.", "A label such as Ag1 counts that element's sites, in the structure's order.", "The formation energy is relative to fcc Ca, fcc Ag and black P (measured enthalpies usually start from red P or else from white P, which lies higher).", "Our list of phases has no other structure of this formula, so none was compared."], "structure": {"cell": {"a": 4.227, "c": 27.632}, "sites": [["Ca", "4e", 0, 0, 0.1499], ["Ag", "4d", 0, 0.5, 0.25], ["Ag", "8g", 0, 0.5, 0.056], ["P", "2a", 0, 0, 0], ["P", "4e", 0, 0, 0.3061], ["P", "4e", 0, 0, 0.3858]], "relaxed_in": "r²SCAN", "before_relaxation": {"source": "a guess, made by putting other elements into another crystal's structure, and relaxing or resizing it with learned potentials", "space_group": "I4/mmm", "cell": {"a": 4.244, "c": 27.531}, "sites": [["Ca", "4e", 0, 0, 0.1505], ["Ag", "4d", 0, 0.5, 0.25], ["Ag", "8g", 0, 0.5, 0.0562], ["P", "2a", 0, 0, 0], ["P", "4e", 0, 0, 0.3057], ["P", "4e", 0, 0, 0.3852]]}}, "values": {"formation_energy_eV_per_atom": -0.335, "energy_above_hull_meV_per_atom": 117, "cohesive_energy_eV_per_atom": 3.28, "band_gap_eV": 0.0, "states_at_fermi_level_per_eV_per_atom": 0.17, "unenhanced_sommerfeld_coefficient_mJ_per_K2_per_mol_of_atoms": 0.41, "density_g_per_cm3": 5.94, "volume_Å3_per_atom": 18.99, "magnetic_order": "none", "dimensions_of_bonding": 3, "is_polar": false, "nearest_neighbours_Å": {"P–P": 2.2, "Ag–P": 2.62, "Ca–P": 3.15}, "neighbours": {"Ca": "8 P (4 at 3.15 and 4 at 3.23 Å) and 4 Ag at 3.35 Å", "Ag1": "4 P at 2.62 Å and 4 Ag at 2.99 Å [AgP₄ tetrahedron]", "Ag2": "4 P (2 at 2.62 and 2 at 2.65 Å), 5 Ag (4 at 2.99 and 1 at 3.10 Å) and 2 Ca at 3.35 Å [AgP₄ tetrahedron]", "P1": "8 Ag at 2.62 Å", "P2": "1 P at 2.20 Å, 4 Ag at 2.62 Å and 4 Ca at 3.23 Å", "P3": "1 P at 2.20 Å, 4 Ag at 2.65 Å and 4 Ca at 3.15 Å"}, "lowest_mixture_of_other_formulas": [{"formula": "Ag", "share_of_atoms": 0.462}, {"formula": "CaP3", "space_group": "P-1", "share_of_atoms": 0.396, "formation_energy_eV_per_atom": -0.753, "structure_is_from": "the Materials Project"}, {"formula": "Ca5P8", "space_group": "C2/m", "share_of_atoms": 0.143, "formation_energy_eV_per_atom": -1.081, "structure_is_from": "the Materials Project"}], "energy_above_that_mixture_meV_per_atom": 117}, "notes_on_the_results": {"notes": ["Through its 8 P, Ca shares faces with 4 Ca, edges with 4 Ca and 8 Ag, and corners with 16 Ag. Through its 4 P, Ag1 shares edges with 4 Ca and 4 Ag, and corners with 8 Ca and 4 Ag (Ag–P–Ag 107°). Through its 4 P, Ag2 shares edges with 2 Ca and 5 Ag, and corners with 4 Ca and 10 Ag (Ag–P–Ag 106 to 180°).", "The relaxed crystal is itself among the listed phases, one built by analogy with a form of Ca₂Cu₆P₅.", "No lower state came from starting with parallel spins."]}, "run_times": {"relaxation_and_ground_state": ["The learned potential PET-MAD, first guess at the structure, which DFT may not use (13 atoms): 12 s on 4 vCPUs (AMD EPYC).", "r²SCAN single point, 5 runs (13 atoms): from 7 s (144 k-points, light settings) to 30 s (144 k-points, spin-polarised, light settings) on 4 vCPUs, summing to 79 s.", "r²SCAN relaxation (13 atoms, 144 k-points, 5 steps): 8 s on 16 vCPUs (AMD EPYC).", "r²SCAN single point with band energies (13 atoms, 243 k-points, bands at 106 k-points): 15 s on 16 vCPUs (Intel Xeon).", "Together these used 12 vCPU-minutes."]}}